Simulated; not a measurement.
{"formula": "Cu2TeCl6", "space_group": "R-3", "property": "refractive index and optical absorption", "method": {"name": "r²SCAN with spin–orbit coupling, by independent particles, with the shift that would give HSE06's gap without the coupling, and without excitons, local fields or phonons", "program": "dft", "known_error": "In our tests it missed 15 measured gaps of compounds of Tl, Pb or Bi by 0.4 eV on average, mostly too low, and eight refractive indices were 4% too high."}, "notes": ["Each transition is smeared by 0.1 eV, which limits how well an onset is placed.", "Local fields would lower the index and the absorption most for light polarised perpendicular to its layers. In our tests on four layered semiconductors, that index less the one within the layers was 0.2 to 0.6 too high, so a large birefringence may be half the real one, and a small one many times too small or of the wrong sign.", "The onsets share the error of HSE06's gap. In our tests on 80 compounds of Cu or Ag, HSE06 missed the measured gap by 0.35 eV on average, and was usually too narrow.", "The remaining notes are on the crystal's structure and ground state.", "r²SCAN binds monovalent Cu in halides too weakly against divalent Cu and the metal, by 0.3 to 0.5 eV for each Cu atom in our tests against measurement. So it makes the real CuCl, CuBr and CuI unstable, and halides with less Cu too stable.", "r²SCAN+rVV10 puts Cu's and Ag's filled d levels too high, so such a compound's gap is typically 1 to 2 eV too narrow, and can close.", "With spin–orbit coupling a gap in r²SCAN+rVV10 is usually too narrow, so it needn't be nearer the real one than the gap without."], "structure": {"cell": {"a": 6.414, "c": 17.802}, "sites": [["Cu", "6c", 0, 0, 0.2536], ["Te", "3a", 0, 0, 0], ["Cl", "18f", -0.0128, 0.324, 0.9165]], "relaxed_in": "r²SCAN+rVV10", "starting_structure": "a calculated one, made by putting other elements into a structure from the Materials Project or the Crystallography Open Database and relaxing it with the learned potential PET-OMat"}, "values": {"refractive_index_at_long_wavelengths": 2.37, "electronic_permittivity": 5.63, "refractive_index_at_589_nm": 2.73, "refractive_index_at_589_nm_by_polarisation": {"across c": 2.87, "along c": 2.42}, "birefringence_at_long_wavelengths": 0.27, "birefringence_at_589_nm": 0.453, "abbe_number": null, "onset_of_direct_absorption_at_1_per_μm_eV": 2.48, "onset_above_band_gap_eV": 0.15, "onset_of_direct_absorption_at_10_per_μm_eV": 2.58, "direct_absorption_at_589_nm_per_μm": 0, "efficiency_of_an_ideal_solar_cell_0.5_μm_thick_by_direct_absorption_percent": 11.9}, "ground_state": {"method": "r²SCAN+rVV10", "program": "dft", "energy_above_hull_meV_per_atom": 63, "magnetic_order": "none"}, "notes_on_the_results": {"notes": ["Every transition is moved up by 1.08 eV, which without the coupling would make the least direct gap 2.79 eV, as in HSE06. The coupling narrows r²SCAN's least direct gap by 0.30 eV, to 1.41 eV, which the shift makes 2.48 eV. It narrows r²SCAN's band gap by 0.25 eV, and the same change turns the 2.59 eV in HSE06 into 2.34 eV.", "The polarisations' onsets lie close together: their spread, from where one reaches 1 per μm to where all do, is 0.02 eV.", "Up to 9 eV, the mean ε₂, smoothed by 0.1 eV, has 5 peaks, of which the lowest in energy and the most prominent are 6.3 at 2.8 eV, 9.1 at 3.4 eV, 4.7 at 5.3 eV and 5.6 at 6.6 eV.", "The mean index rises by 0.8632 from 656 to 486 nm, for an Abbe number of 2.0, which doesn't count, since the crystal absorbs at or near those wavelengths.", "Sunlight (AM1.5G) offers 8.4 mA/cm² above the band gap of 2.34 eV, of which a film 500 nm thick on a mirror, with no reflection at its front, absorbs 6.4 by direct transitions. With only the radiative loss of a perfect absorber with that gap, a film's efficiency would be 11.9%.", "Without the coupling, by the same functional and shift, absorption would reach 1 per μm at 2.79 eV, which is 0.20 eV above its band gap of 2.59 eV; the index at 589 nm would be 2.64; the Abbe number would be 4.1; a film's efficiency would be 6.7%."]}, "run_times": {"this_property": ["r²SCAN single point, 2 runs (9 atoms): 9 s (4×4×4 k-mesh) and 14 s (6×6×6 k-mesh) on 4 vCPUs (Intel Xeon).", "r²SCAN single point with band energies, 2 runs (9 atoms, 4×4×4 k-mesh): 13 s (bands at 17 k-points) and 15 s (bands at 69 k-points) on 4 vCPUs (Intel Xeon).", "HSE06 single point with band energies (9 atoms, 4×4×4 k-mesh, bands at 4 k-points): 13 s on 16 vCPUs (AMD EPYC).", "r²SCAN+SOC single point with band energies (9 atoms, 4×4×4 k-mesh, with a search for the band edges over many further k-points): 9 s on 16 vCPUs (Intel Xeon).", "r²SCAN+SOC single point with independent-particle optics (9 atoms, 100 k-points, 2,700-point k-mesh for the optics, 176 bands): 7.0 min on 16 vCPUs (Intel Xeon).", "r²SCAN single point with independent-particle optics (9 atoms, 100 k-points, 2,700-point k-mesh for the optics, 88 bands): 43 s on 16 vCPUs (Intel Xeon).", "r²SCAN single point with independent-particle optics (9 atoms, 98 k-points, 88 bands, k·p interpolation between the k-points): 44 s on 4 vCPUs (Intel Xeon).", "Together these used 2.3 vCPU-hours."]}}